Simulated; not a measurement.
{"formula": "Ce2ThO6", "space_group": "Immm", "property": "relaxed structure and formation energy", "method": {"name": "r²SCAN", "program": "our DFT code", "known_error": "On oxides and halides in our tests, it missed measured formation enthalpies by 0.07 eV per atom and volumes by 1% on average."}, "notes": ["A learned potential took the relaxation's first steps, and DFT finished it. No distortion of lower symmetry was looked for, except any that an order of spins or orbitals brings, so the crystal may be unstable against one.", "The values with spin–orbit coupling rest on a further run, with no atom moved. All the others leave it out. In our tests on ThN and ThTe, the coupling raised the formation energy by 0.01 eV per atom in our DFT code, but by 0.06 and 0.03 in VASP.", "The hull is built from a list of measured and predicted phases of these elements, in the same method. Most of those were relaxed by a learned potential and then loosely by DFT, which in a few left the potential's cell as it was.", "In our tests the cohesive energies of Th to Cm missed by up to 1 eV per atom.", "A label such as O1 counts that element's sites, in the structure's order.", "The formation energy is relative to fcc Ce, fcc Th and O₂ molecules.", "The relaxed crystal is itself among the listed phases, one from the Materials Project.", "Thorium has no stable isotope, so this crystal is radioactive.", "The gap in r²SCAN is typically 20 to 30% too narrow, by our tests.", "With spin–orbit coupling a gap in r²SCAN is usually too narrow, so it needn't be nearer the real one than the gap without."], "structure": {"cell": {"a": 3.89, "b": 5.494, "c": 11.644}, "sites": [["Ce", "4i", 0, 0, 0.3322], ["Th", "2a", 0, 0, 0], ["O", "4h", 0, 0.2453, 0.5], ["O", "8l", 0, 0.2524, 0.169]], "relaxed_in": "r²SCAN", "before_relaxation": {"source": "a calculated one from the Materials Project", "space_group": "Immm", "cell": {"a": 3.888, "b": 5.492, "c": 11.642}, "sites": [["Ce", "4i", 0, 0, 0.3322], ["Th", "2a", 0, 0, 0], ["O", "4h", 0, 0.2451, 0.5], ["O", "8l", 0, 0.2524, 0.1689]]}}, "values": {"formation_energy_eV_per_atom": -3.87, "energy_above_hull_meV_per_atom": 7, "cohesive_energy_eV_per_atom": 7.31, "band_gap_eV": 2.13, "gap_is_direct": false, "least_direct_gap_eV": 2.21, "density_g_per_cm3": 8.12, "volume_Å3_per_atom": 13.83, "magnetic_order": "none", "formation_energy_with_spin_orbit_eV_per_atom": -3.873, "band_gap_with_spin_orbit_eV": 2.0, "least_direct_gap_with_spin_orbit_eV": 2.07, "dimensions_of_bonding": 3, "is_polar": false, "nearest_neighbours_Å": {"Ce–O": 2.35, "Th–O": 2.4}, "neighbours": {"Ce": "8 O (2 at 2.35 and 6 at 2.37 Å) [CeO₈ cube]", "Th": "8 O (4 at 2.40 and 4 at 2.41 Å) [ThO₈ cube]", "O1": "2 Ce at 2.37 Å and 2 Th at 2.40 Å", "O2": "3 Ce (1 at 2.35 and 2 at 2.37 Å) and 1 Th at 2.41 Å"}, "shortest_distances_of_other_pairs_Å": {"Ce–Th": 3.87, "Ce–Ce": 3.87, "Th–Th": 3.89}, "lowest_mixture_of_other_formulas": [{"formula": "CeO2", "space_group": "Fm-3m", "share_of_atoms": 0.667, "formation_energy_eV_per_atom": -3.718, "structure_is_from": "the Materials Project"}, {"formula": "ThO2", "space_group": "Fm-3m", "share_of_atoms": 0.333, "formation_energy_eV_per_atom": -4.194, "structure_is_from": "the Materials Project"}], "energy_above_that_mixture_meV_per_atom": 7}, "notes_on_the_results": {"notes": ["Through its 8 O, Ce shares edges with 7 Ce and 5 Th. Through its 8 O, Th shares edges with 10 Ce and 2 Th.", "Another structure of this formula, one from the Materials Project in space group P-3m1, is level with the crystal, and has nearly the same volume.", "No moments survive from a start with parallel spins.", "The band gap is indirect, from a point near k = (0.54, 0, 0) to the zone-boundary point k = (0.5, 0.5, 0). The least direct gap lies at a point near k = (0, 0, 0.33). Here k is in the reciprocal axes of the conventional cell."]}, "run_times": {"relaxation_and_ground_state": ["Our DFT code, r²SCAN single point, 3 runs (9 atoms): from 7 s (48 k-points) to 26 s (72 k-points, spin-polarised) on 4 vCPUs, summing to 51 s.", "Our DFT code, r²SCAN relaxation (9 atoms, 72 k-points, 5 steps): 14 s on 4 vCPUs (AMD EPYC 9R45).", "Our DFT code, r²SCAN single point with band energies, 3 runs (9 atoms, 72 k-points): from 7 s (bands at 43 k-points) to 9 s (bands at 98 k-points) on 4 vCPUs, summing to 24 s.", "Our DFT code, r²SCAN+SOC single point with band energies, 2 runs (9 atoms, 48 k-points): 48 s (bands at 11 k-points) and 4.8 min (with a search for the band edges over many further k-points) on 4 vCPUs.", "Together these used 28 vCPU-minutes."]}}